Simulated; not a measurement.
{"series": "Wet etching of Si(OSi(OH)₃)₂(OH)–OSi(OH)₃, with 3 further water molecules", "what_changes": "the etchant", "about": "These values are gathered from the members' own records, and the series may have further members that aren't given here. A pair of members is compared in the methods that have both. The methods disagree on it if two put it in opposite orders, each by more than any stated margin, and it's otherwise too close to tell if one is within that margin. Signs are counted likewise. A percentage is null where the mean size is within the margin. Agreement between methods doesn't show that they're right.", "quantities": [{"quantity": "the free-energy barrier at 25 °C, in kJ/mol, as the largest rise from the separate reactants, their complex or an intermediate", "methods_and_checks": ["Each cluster is a free molecule, whose name gives the bond that breaks after a dash, or as atoms 1 and 2 of its SMILES, and one step's rate isn't a film's etch rate. The functionals' values are def2-TZVPD single points by PySCF 2.15.1, in SMD water unless another continuum is named, on B3LYP-D4's structures, which a learned potential proposed, and with B3LYP-D4's vibrations. Any CCSD(T) is Psi4 1.11's DLPNO, with MP2's correction to the basis limit and ωB97M-V's solvation. The separate reactants are the cluster alone, and the etchant with its waters, each at 1 mol/L but for water, which is pure. Every method's barrier is along the path whose top is the lowest found by ωB97M-V, though it may start from a minimum beside that path, and every method's highest free energy is on that same path, which needn't be the lowest by the other methods. These calculations missed their check against measurements. ωB97M-V's barriers are 13 kJ/mol (17%) off on average for molecules in water, and order 49 of 53 clearly different pairs rightly, but its differences are about as far off as the measured ones are large. Against films' etch rates it's 27 kJ/mol (30%) off for Si, Ge and their compounds, and 44 (54%) too low for metals' oxides. It orders only 24 of 35 clear pairs of films rightly, and wrongly makes nitride faster than silica in dilute HF, and Ge slower than Si in H₂O₂.", {"for": ["OH⁻", "H₃O⁺ (hydrolysis)", "water, helped by H₃PO₄"], "about": "Water's own path also runs in such a bath, so a barrier above water's doesn't mean that this etchant slows the step."}, {"for": ["H₃O⁺ (hydrolysis)"], "about": "H₃O⁺ has to stay beside the bond, and one of its own few waters attacks, so its barrier is probably higher than in a bath. "}, {"for": ["HF with H₃O⁺"], "about": "The etchant's parts start together, and the cost of bringing them together from a dilute bath is left out."}], "members": [{"member": "water", "note": "Associative.", "ωB97M-V": 79.8, "PBE0-D3(BJ)": 88.4, "r²SCAN-D4": 78.3, "LC-ωPBE-D3(BJ)": 81.4, "ωB97M-V in C-PCM": 84.3}, {"member": "OH⁻", "note": "Associative.", "ωB97M-V": 62.8, "PBE0-D3(BJ)": 73.8, "r²SCAN-D4": 70.6, "LC-ωPBE-D3(BJ)": 69.0, "ωB97M-V in C-PCM": 62.6}, {"member": "H₃O⁺ (hydrolysis)", "note": "Associative.", "PBE0-D3(BJ)": 96.8, "r²SCAN-D4": 91.4, "LC-ωPBE-D3(BJ)": 97.6, "ωB97M-V in C-PCM": 99.5}, {"member": "HF", "note": "Associative.", "ωB97M-V": 61.1, "PBE0-D3(BJ)": 60.9, "r²SCAN-D4": 53.1, "LC-ωPBE-D3(BJ)": 63.6, "ωB97M-V in C-PCM": 67.3}, {"member": "HF₂⁻", "note": "Associative.", "ωB97M-V": 52.8, "PBE0-D3(BJ)": 58.7, "r²SCAN-D4": 51.1, "LC-ωPBE-D3(BJ)": 57.3, "ωB97M-V in C-PCM": 53.0}, {"member": "HF with H₃O⁺", "note": "Associative. Its zero leaves out the coming together of HF and H₃O⁺ from a dilute bath, whose free energy is +21 kJ/mol by ωB97M-V at 1 mol/L, from three waters round each.", "ωB97M-V": 63.9, "PBE0-D3(BJ)": 66.5, "r²SCAN-D4": 59.8, "LC-ωPBE-D3(BJ)": 68.7, "ωB97M-V in C-PCM": 69.7}, {"member": "H₃PO₄", "note": "Associative.", "ωB97M-V": 66.4, "PBE0-D3(BJ)": 75.6, "r²SCAN-D4": 69.1, "LC-ωPBE-D3(BJ)": 66.8, "ωB97M-V in C-PCM": 69.4}, {"member": "water, helped by H₃PO₄", "note": "Associative.", "ωB97M-V": 80.6, "PBE0-D3(BJ)": 78.8, "r²SCAN-D4": 73.4, "LC-ωPBE-D3(BJ)": 78.4, "ωB97M-V in C-PCM": 83.1}]}, {"quantity": "the path's highest free energy above the separate reactants at 25 °C, in kJ/mol", "methods_and_checks": ["Each cluster is a free molecule, whose name gives the bond that breaks after a dash, or as atoms 1 and 2 of its SMILES, and one step's rate isn't a film's etch rate. The functionals' values are def2-TZVPD single points by PySCF 2.15.1, in SMD water unless another continuum is named, on B3LYP-D4's structures, which a learned potential proposed, and with B3LYP-D4's vibrations. Any CCSD(T) is Psi4 1.11's DLPNO, with MP2's correction to the basis limit and ωB97M-V's solvation. The separate reactants are the cluster alone, and the etchant with its waters, each at 1 mol/L but for water, which is pure. Every method's barrier is along the path whose top is the lowest found by ωB97M-V, though it may start from a minimum beside that path, and every method's highest free energy is on that same path, which needn't be the lowest by the other methods. These calculations missed their check against measurements. ωB97M-V's barriers are 13 kJ/mol (17%) off on average for molecules in water, and order 49 of 53 clearly different pairs rightly, but its differences are about as far off as the measured ones are large. Against films' etch rates it's 27 kJ/mol (30%) off for Si, Ge and their compounds, and 44 (54%) too low for metals' oxides. It orders only 24 of 35 clear pairs of films rightly, and wrongly makes nitride faster than silica in dilute HF, and Ge slower than Si in H₂O₂.", {"for": ["OH⁻", "H₃O⁺ (hydrolysis)", "water, helped by H₃PO₄"], "about": "Water's own path also runs in such a bath, so a barrier above water's doesn't mean that this etchant slows the step."}, {"for": ["H₃O⁺ (hydrolysis)"], "about": "H₃O⁺ has to stay beside the bond, and one of its own few waters attacks, so its barrier is probably higher than in a bath. "}, {"for": ["HF with H₃O⁺"], "about": "The etchant's parts start together, and the cost of bringing them together from a dilute bath is left out."}], "members": [{"member": "water", "ωB97M-V": 79.8, "PBE0-D3(BJ)": 80.4, "r²SCAN-D4": 69.0, "LC-ωPBE-D3(BJ)": 81.4, "ωB97M-V in C-PCM": 84.3}, {"member": "OH⁻", "ωB97M-V": 17.5, "PBE0-D3(BJ)": 21.8, "r²SCAN-D4": 13.7, "LC-ωPBE-D3(BJ)": 25.4, "ωB97M-V in C-PCM": 12.6}, {"member": "H₃O⁺ (hydrolysis)", "PBE0-D3(BJ)": 96.8, "r²SCAN-D4": 91.4, "LC-ωPBE-D3(BJ)": 97.6, "ωB97M-V in C-PCM": 99.5}, {"member": "HF", "ωB97M-V": 61.1, "PBE0-D3(BJ)": 60.9, "r²SCAN-D4": 53.1, "LC-ωPBE-D3(BJ)": 63.6, "ωB97M-V in C-PCM": 67.3}, {"member": "HF₂⁻", "ωB97M-V": 52.8, "PBE0-D3(BJ)": 50.8, "r²SCAN-D4": 36.4, "LC-ωPBE-D3(BJ)": 57.3, "ωB97M-V in C-PCM": 49.7}, {"member": "HF with H₃O⁺", "ωB97M-V": 63.9, "PBE0-D3(BJ)": 66.5, "r²SCAN-D4": 59.8, "LC-ωPBE-D3(BJ)": 68.7, "ωB97M-V in C-PCM": 69.7}, {"member": "H₃PO₄", "ωB97M-V": 66.4, "PBE0-D3(BJ)": 65.6, "r²SCAN-D4": 58.4, "LC-ωPBE-D3(BJ)": 66.8, "ωB97M-V in C-PCM": 69.4}, {"member": "water, helped by H₃PO₄", "ωB97M-V": 80.6, "PBE0-D3(BJ)": 76.4, "r²SCAN-D4": 70.8, "LC-ωPBE-D3(BJ)": 78.4, "ωB97M-V in C-PCM": 83.1}]}, {"quantity": "the free energy of the whole reaction with the neutral reagent, between separate molecules with no explicit water at 25 °C, in kJ/mol", "methods_and_checks": ["Each cluster is a free molecule, whose name gives the bond that breaks after a dash, or as atoms 1 and 2 of its SMILES, and one step's rate isn't a film's etch rate. The functionals' values are def2-TZVPD single points by PySCF 2.15.1, in SMD water unless another continuum is named, on B3LYP-D4's structures, which a learned potential proposed, and with B3LYP-D4's vibrations. Any CCSD(T) is Psi4 1.11's DLPNO, with MP2's correction to the basis limit and ωB97M-V's solvation. The separate reactants are the cluster alone, and the etchant with its waters, each at 1 mol/L but for water, which is pure.", "Against eight measured equilibria, ωB97M-V's net reactions are 28 kJ/mol (109%) too favourable for the four in which HF replaces a borate's OH, and 6 (47%) off on average for the rest.", {"for": ["HF"], "about": "Against the NBS tables (Wagman et al., J. Phys. Chem. Ref. Data 11, Suppl. 2, 1982), ωB97M-V in SMD hydrates a lone HF 14 kJ/mol (43%) too weakly, and a water 4 kJ/mol (16%) too strongly, which by itself makes the side with HF too high."}], "members": [{"member": "water", "ωB97M-V": 15.8, "PBE0-D3(BJ)": 20.3, "r²SCAN-D4": 18.1, "LC-ωPBE-D3(BJ)": 19.0, "CCSD(T)": 18.1, "ωB97M-V in C-PCM": 18.9}, {"member": "HF", "ωB97M-V": -20.0, "PBE0-D3(BJ)": -14.0, "r²SCAN-D4": -20.0, "LC-ωPBE-D3(BJ)": -15.1, "CCSD(T)": -19.2, "ωB97M-V in C-PCM": -14.5}, {"member": "H₃PO₄", "ωB97M-V": 2.8, "PBE0-D3(BJ)": 1.0, "r²SCAN-D4": 2.1, "LC-ωPBE-D3(BJ)": 1.0, "CCSD(T)": 3.0, "ωB97M-V in C-PCM": 2.7}], "agreement": {"margin": 4.0, "all methods": {"on_each_member's_sign": {"agree": 2, "disagree": 0, "too_close_to_tell": 1}, "on_each_pair's_order": {"agree": 3, "disagree": 0}}, "PBE0-D3(BJ) against ωB97M-V": {"on_each_member's_sign": {"agree": 2, "disagree": 0, "too_close_to_tell": 1}, "on_each_pair's_order": {"agree": 3, "disagree": 0}, "mean_difference": 2.9, "mean_absolute_difference_as_percent_of_the_mean_size": 31.9, "mean_absolute_difference_in_changes_between_members_as_percent_of_their_mean_size": 21.8}, "r²SCAN-D4 against ωB97M-V": {"on_each_member's_sign": {"agree": 2, "disagree": 0, "too_close_to_tell": 1}, "on_each_pair's_order": {"agree": 3, "disagree": 0}, "mean_difference": 0.533, "mean_absolute_difference_as_percent_of_the_mean_size": 7.8, "mean_absolute_difference_in_changes_between_members_as_percent_of_their_mean_size": 8.4}, "LC-ωPBE-D3(BJ) against ωB97M-V": {"on_each_member's_sign": {"agree": 2, "disagree": 0, "too_close_to_tell": 1}, "on_each_pair's_order": {"agree": 3, "disagree": 0}, "mean_difference": 2.1, "mean_absolute_difference_as_percent_of_the_mean_size": 25.6, "mean_absolute_difference_in_changes_between_members_as_percent_of_their_mean_size": 18.7}, "CCSD(T) against ωB97M-V": {"on_each_member's_sign": {"agree": 2, "disagree": 0, "too_close_to_tell": 1}, "on_each_pair's_order": {"agree": 3, "disagree": 0}, "mean_difference": 1.1, "mean_absolute_difference_as_percent_of_the_mean_size": 8.5, "mean_absolute_difference_in_changes_between_members_as_percent_of_their_mean_size": 5.9}, "ωB97M-V in C-PCM against ωB97M-V": {"on_each_member's_sign": {"agree": 2, "disagree": 0, "too_close_to_tell": 1}, "on_each_pair's_order": {"agree": 3, "disagree": 0}, "mean_difference": 2.83, "mean_absolute_difference_as_percent_of_the_mean_size": 22.5, "mean_absolute_difference_in_changes_between_members_as_percent_of_their_mean_size": 15.6}}}]}